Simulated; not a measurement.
{"formula": "La6Sb2TeS3", "space_group": "C2/m", "property": "Bader charges", "method": {"name": "r²SCAN+rVV10, with Bader's analysis of the density", "program": "our DFT code", "known_error": "In our tests on over 100 crystals, our DFT code's and VASP's mean charges of an element differed by 0.01 e in the median, and by about 0.3 e at most, in perchlorates, where our DFT code's match a calculation with all the electrons."}, "notes": ["A Bader charge is not an oxidation state: in a salt it's usually smaller, and in an alloy it also counts how the atoms share the space.", "Our own script averages the atoms' charges, and gives any maximum of the density on a bond between two like atoms of a non-metal or metalloid to those atoms.", "Electrons between the atoms, as in an electride, count as an atom's unless the density has a maximum there.", "The values leave out spin–orbit coupling."], "values": {"mean_charges_e": {"La": 1.56, "Sb": -1.65, "Te": -1.37, "S": -1.56}, "mean_basin_volumes_Å3": {"La": 23.7, "Sb": 41.8, "Te": 40.9, "S": 29.6}}, "structure": {"cell": {"a": 19.085, "b": 4.368, "c": 8.77, "beta": 103.49}, "sites": [["La", "4i", 0.1619, 0, 0.5956], ["La", "4i", 0.1739, 0, 0.0716], ["La", "4i", 0.4944, 0, 0.2701], ["Sb", "4i", 0.3343, 0, 0.6686], ["Te", "2a", 0, 0, 0], ["S", "2c", 0, 0, 0.5], ["S", "4i", 0.3336, 0, 0.1659]], "relaxed_in": "r²SCAN+rVV10", "starting_structure": "a calculated one from the Alexandria database"}, "ground_state": {"method": "r²SCAN+rVV10", "program": "our DFT code", "energy_above_hull_meV_per_atom": 48, "magnetic_order": "none"}, "run_times": {"this_property": ["Our DFT code, r²SCAN+rVV10 single point with Bader charges (12 atoms, 288 k-points): 24 s on 16 vCPUs (AMD EPYC)."]}}